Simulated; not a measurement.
{"formula": "PdS", "space_group": "P4_2/m", "property": "relaxed structure and ground state", "method": {"name": "r²SCAN", "program": "ABINIT 10.8.3", "in_general": "The crystal is relaxed with density functional theory in ABINIT, a plane-wave PAW code, using r²SCAN, a meta-GGA functional, with spin. DFT starts from a learned potential's guess (PET-MAD or PET-OMat) where that lies near the starting structure, and from the starting structure too where the guess goes far. A few collinear magnetic orders are tried wherever a moment survives, and the relaxation keeps the starting symmetry unless such an order lowers it. All this is at 0 K, for perfectly ordered crystals, without zero-point energy, spin–orbit coupling, a Hubbard U or long-range dispersion forces. ABINIT's PAW files are the JTH set, which was made with PBE."}, "structure": {"cell": {"a": 6.489, "c": 6.637}, "sites": [["Pd", "2c", 0, 0.5, 0], ["Pd", "2e", 0, 0, 0.25], ["Pd", "4j", 0.4683, 0.257, 0], ["S", "8k", 0.1931, 0.3076, 0.2286]], "relaxed_in": "r²SCAN", "starting_structure": "a measured one from the Crystallography Open Database", "before_relaxation": {"space_group": "P4_2/m", "cell": {"a": 6.429, "c": 6.611}, "sites": [["Pd", "2c", 0, 0.5, 0], ["Pd", "2e", 0, 0, 0.25], ["Pd", "4j", 0.4678, 0.2571, 0], ["S", "8k", 0.1936, 0.3075, 0.229]]}}, "values": {"volume_Å3_per_atom": 17.47, "density_g_per_cm3": 6.58, "formation_energy_eV_per_atom": -0.463, "band_gap_eV": 0.13, "least_direct_gap_eV": 0.25, "magnetic_order": "none"}, "measured": ["Measured at an unlisted temperature: a = 6.429 Å and c = 6.611 Å (Brese et al., Acta Crystallographica C, 1985; COD 9013399). The relaxed volume is 2.3% larger. In the measured cell, the relaxed fractional coordinates put every atom within 0.01 Å of its measured place."], "notes_on_the_results": {"notes": ["Relaxed PdS: space group P4_2/m, 16 atoms in the primitive cell, 17.47 Å³ per atom, 6.58 g/cm³", "Neighbours: Pd1 has 4 S at 2.33 Å [PdS₄ square, angles 81 to 99°]. Pd2 has 4 S at 2.36 Å [PdS₄ square]. Pd3 has 4 S (2 at 2.35 and 2 at 2.37 Å) [PdS₄ square, angles 80 to 100°]. S has 4 Pd at 2.33 to 2.37 Å. The shortest Pd–Pd distance is 3.18 Å.", "Formation energy: −0.463 eV per atom, from fcc Pd (space group Fm-3m, ferromagnetic in r²SCAN, unlike the real metal; the moments lower it by about 10 meV per atom) and orthorhombic S₈ (space group Fddd).", "Magnetism: no moments survive from a start with parallel spins.", "Band gap (r²SCAN): 0.13 eV, indirect, from Z to Γ. The least direct gap is 0.25 eV, at Γ."]}, "run_times": {"this_calculation": ["ABINIT, r²SCAN single point, 3 runs (16 atoms): from 4.7 min (3×3×3 k-mesh, spin-polarised, light settings) to 6.6 min (128 k-points) on 16 vCPUs (AMD EPYC), summing to 17 min.", "The learned potential PET-OMat, finite-difference Hessian to precondition DFT's relaxation (16 atoms): 12 s on 4 vCPUs (Intel Xeon).", "ABINIT, r²SCAN relaxation (16 atoms, 36 k-points, 2 steps): 8.0 min on 16 vCPUs (AMD EPYC).", "ABINIT, r²SCAN single point with band energies (16 atoms, 96 k-points, bands at 93 k-points): 12 min on 16 vCPUs (AMD EPYC).", "Together these used 9.9 vCPU-hours."]}}